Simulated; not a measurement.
{"formula": "NH4F", "space_group": "P-43m", "property": "band gap under pressure", "method": {"name": "r²SCAN+rVV10, from cells of slightly less and more volume with the shape and atoms relaxed, at 0 K", "program": "dft", "known_error": "In our tests of r²SCAN on nine mostly stiff crystals without moments, the gap's dE/d ln V was on average 1.0 eV from the measured one and its dE/dP 7 meV per GPa, though a soft crystal's error per GPa can be many times that."}, "notes": ["Its molecules, chains or layers are only weakly bound to one another, so the modulus, and any slope per GPa, is rough.", "The remaining notes are on the crystal's structure and ground state.", "In a crystal of molecules, the gap in r²SCAN+rVV10 was typically 35 to 45% narrower than by G₀W₀ in our tests."], "structure": {"cell": {"a": 3.241}, "sites": [["N", "1a", 0, 0, 0], ["H", "4e", 0.1847, 0.1847, 0.1847], ["F", "1b", 0.5, 0.5, 0.5]], "relaxed_in": "r²SCAN+rVV10", "starting_structure": "a calculated one from the Materials Cloud three-dimensional crystals database, as copied in the data set Massive Atomic Diversity"}, "values": {"gap_slope_with_pressure_meV_per_GPa": 136, "gap_slope_with_log_volume_eV": -7.74, "least_direct_gap_slope_with_log_volume_eV": -7.74, "hydrostatic_bulk_modulus_GPa": 56.9}, "ground_state": {"method": "r²SCAN+rVV10", "program": "dft", "energy_above_hull_meV_per_atom": 0, "band_gap_eV": 7.45, "magnetic_order": "none"}, "notes_on_the_results": {"notes": ["With 2% less and more volume (steps of 0.02 in ln V), and the shape and atoms relaxed, the pressure changes by +1.19 and −1.09 GPa, which is a bulk modulus of 56.9 GPa.", "The r²SCAN+rVV10 gap changes by +156 meV when squeezed and by −153 meV when stretched, so dE/d ln V is −7.74 eV and dE/dP is 136.1 meV per GPa.", "The gap stays direct, so the least direct gap has nearly the same slope."]}, "run_times": {"this_property": ["r²SCAN+rVV10 relaxation in a fixed cell, 3 runs (6 atoms, 1,024 k-points): from 5 s (1 step) to 7 s (3 steps) on 4 vCPUs (Intel Xeon), summing to 18 s.", "r²SCAN+rVV10 single point with band energies, 3 runs (6 atoms, 256 k-points): from 4 s (bands at 36 k-points) to 5 s (bands at 51 k-points) on 4 vCPUs (Intel Xeon), summing to 13 s.", "Together these used 2.1 vCPU-minutes."]}}